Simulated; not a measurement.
{"formula": "RhAs2", "space_group": "Pnnm", "property": "plasma frequency and Fermi velocity", "method": {"name": "r²SCAN", "program": "The DFT code and BoltzTraP2 26.3.1", "known_error": "In our tests on 28 metals, its plasma frequencies missed the measured ones by 13% in the median and were mostly too high, most of all in the magnets Fe and FeSn, at 1.7 and 2.6 times the measured."}, "notes": ["BoltzTraP2 interpolated the bands from 328 irreducible k-points. The sums over the Fermi surface are at 300 K, without spin–orbit coupling. The plasma frequency is Drude's, unscreened. All electrons are taken to have one mean free path λ, which isn't calculated. Correlations that make electrons heavier are left out."], "caution": "The crystal's structure or ground state is in some doubt; see the notes after the results.", "structure": {"cell": {"a": 5.19, "b": 6.111, "c": 3.324}, "sites": [["Rh", "2a", 0, 0, 0], ["As", "4g", 0.1813, 0.3704, 0]], "relaxed_in": "r²SCAN", "starting_structure": "a calculated one from the Alexandria database"}, "values": {"plasma_frequency_eV": 3.43, "rms_fermi_velocity_1e5_m_per_s": 5.25, "resistivity_times_mean_free_path_1e-16_ohm_m2": 22.6, "lowest_plasma_frequency_eV": 2.91, "highest_plasma_frequency_eV": 4.28, "resistivity_times_mean_free_path_along_best_axis_1e-16_ohm_m2": 14.2, "resistivity_times_mean_free_path_along_worst_axis_1e-16_ohm_m2": 32.5}, "ground_state": {"method": "r²SCAN", "program": "dft", "energy_above_hull_meV_per_atom": 44, "magnetic_order": "none"}, "notes_on_the_results": {"notes": ["The plasma frequency is 4.28 eV along c, 2.93 along b and 2.91 along a, with a root mean square of 3.43. On their own k-mesh, these sums have 0.29 states per eV and atom at the Fermi level.", "The resistivity times λ is 14.2 × 10⁻¹⁶ Ω m² along c, 31.9 along b and 32.5 along a, with a harmonic mean of 22.6.", "The remaining notes are on the crystal's structure and ground state.", "The crystal lies 44 meV per atom above another structure of this formula, one from the Materials Project in space group P2_1/c."]}, "run_times": {"this_property": ["r²SCAN single point with band energies (6 atoms, 420 k-points, bands at 128 k-points): 9 s on 4 vCPUs (AMD EPYC).", "r²SCAN single point with band energies, 2 runs (6 atoms, 420 k-points): 6 s (bands at 320 k-points) and 10 s (bands at 328 k-points) on 16 vCPUs (Intel Xeon).", "BoltzTraP2, band interpolation and Boltzmann transport, 2 runs (6 atoms, 4 bands): 4 s (128 irreducible k-points) and 4 s (328 irreducible k-points) on 4 vCPUs (AMD EPYC).", "Together these used 5.4 vCPU-minutes."]}}